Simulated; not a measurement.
{"step": "CH3CHCH2* → CH3CHCH* + H*", "face": "RhAl(110)", "about": "Part of a network of reactions for the thermal atomic layer deposition of RhAl on itself. The slab was cut from the crystal at rev-vdW-DF2's lattice (a = 2.990 Å), and is 6.4 Å thick, with its lowest 50% of atoms held and Al and Rh outermost. In rev-vdW-DF2 it had the lowest surface energy of 8 endings of 5 low-index faces that aren't polar, each in its smallest cell, at chemical potentials midway between those of the film's equilibria with its two neighbouring solids. In rev-vdW-DF2's tests of this slab with Cl, CO and an adatom, a finer k-mesh than the energies' moved an energy of adsorption by up to 0.04 eV (2.3%), a wider cell (where the site was the same) by 0.009 eV (0.5%), and more held layers by 0.06 eV (3.7%), where the percentages are of those energies' mean size.", "method": "Plane-wave PAW DFT in our DFT code. rev-vdW-DF2 made the structures and vibrations, from starts that learned potentials proposed, and r²SCAN+rVV10, optB88-vdW and RPBE are single points on those structures. optB88-vdW is close kin to rev-vdW-DF2, so their agreement shows little, and RPBE has no dispersion, so it binds large fragments too weakly. A star marks what is adsorbed. Each fragment is alone in its cell on a clean face, where a film that grows is crowded and rough. Energies are electronic, with no zero-point energy unless they say so. The slab is Al32Rh32, with its lowest 32 atoms held, in a cell of 1.01 nm² by 25 Å, with a dipole correction. Its k-mesh is 2×2 shifted for structures and 3×3 for energies, which are extrapolated from a Gaussian smearing of 0.2 eV. Each energy had a search for lower electronic states. rev-vdW-DF2's also tested for a magnet, and the other methods have spin only where it found one. Wavenumbers are with the slab held still, so by the reduced mass the stretch of a bond to one of its atoms is too low, by up to about half where that atom is much the lighter. Reactants and products are each at their lowest found, and apart, from runs that aren't among those timed here. Free molecules and solids were relaxed in rev-vdW-DF2 too, in cells and meshes of their own, and each method has one cutoff for them and the slab. Atoms count as bonded within 1.22 times the sum of their covalent radii plus 0.1 Å, and hollows of different stacking aren't told apart.", "search": "The learned potential PET-MAD began 18 scans and 40 guesses with the bonds half made, and refined the lowest, which it also tried at 24 other places. Another learned potential climbed from 32 copies of the lowest tops. DFT tried 2 of the lowest paths, and a lower one may exist. Moves between sites and conformers are taken to be faster than the step. One calculator jumped between all these structures, which is the likely cause of any warning on its trajectory's energy.", "known_errors": ["Against 15 barriers of small molecules on Ru, Rh, Ir and NiAl, derived from measurements (three are those of functionals that match molecular beams, one of them RPBE), the mean absolute error was 0.41 eV (46% of the mean size) in rev-vdW-DF2, 0.50 (55%) in r²SCAN+rVV10, 0.35 (39%) in optB88-vdW and 0.16 (18%) in RPBE. On average rev-vdW-DF2 put the 7 from the gas 0.56 eV (77%) too low, the 5 splittings on the surface 0.29 eV (31%) too low and the 3 recombinations 0.28 eV (22%) too high. In rev-vdW-DF2, 29 differences between them of over 0.2 eV (0.87 on average) were 58% off, and 86% had the right sign. So rev-vdW-DF2 missed our pass mark (0.2 eV and 25%, with differences under 50% off and 85% right in sign). RPBE met it. Trends between faces are barely tested. No measured case had a halogen, a precursor or a large ligand, or was on Mo or a silicide.", "A random 162 steps were searched again on PET-MAD alone, about three times as hard and from another seed. In rev-vdW-DF2 its top was over 0.1 eV lower (about 14% of a typical barrier) in 24, and that much higher in 11. Only 10 of the lower ones were converged saddles that lead to the products, and those were at most 0.5 eV lower.", "As a test of the program alone, VASP made r²SCAN+rVV10 single points on the same structures for 1099 steps of smaller fragments without spin. Its barriers differed from our DFT code's by a mean 0.004 eV (0.6% of their mean size), and by at most 0.03."], "outcome": "The top is a saddle that was converged on DFT's forces, with a negative curvature along its mode. DFT relaxations from its two sides gave the structures before and after it. Those could stop at 0.05 eV/Å, so either may be a shelf and no true minimum.", "top_above_the_reactants_eV": {"rev-vdW-DF2": 0.61, "r²SCAN+rVV10": 0.59, "optB88-vdW": 0.73, "RPBE": 0.71, "range": "0.14 eV, 21% of their mean size (0.14 eV without RPBE)"}, "top_above_the_free_molecule_eV": {"rev-vdW-DF2": -0.42, "r²SCAN+rVV10": -0.6, "optB88-vdW": -0.25, "RPBE": 0.51, "range": "1.11 eV, 249% of their mean size (0.35 eV without RPBE)", "signs": "differ, but only by RPBE's"}, "reaction_energy_eV": {"rev-vdW-DF2": 0.16, "r²SCAN+rVV10": 0.1, "optB88-vdW": 0.26, "RPBE": 0.25, "range": "0.16 eV, 83% of their mean size (0.16 eV without RPBE)", "signs": "agree"}, "rates": {"about": "By transition-state theory, at kT/h over the highest in free energy of the top and the two sides, with no tunnelling, diffusion or count of equivalent paths. Where two fragments meet, a constant is per site, and is to be multiplied by both coverages. The adsorbate's atoms vibrate harmonically on a rigid slab, with imaginary modes and those under 50 cm⁻¹ raised to that, which understates the entropy of what is loosely bound.", "°C": [200, 300, 400], "forward": {"rev-vdW-DF2_zero_point_change_to_the_top_eV": -0.17, "rev-vdW-DF2_prefactor_over_the_top_at_300_°C_per_s": "3.2e+12", "log10_rate_constant_per_s": {"rev-vdW-DF2": [7.7, 8.6, 9.3], "r²SCAN+rVV10": [7.9, 8.8, 9.4], "optB88-vdW": [6.5, 7.6, 8.4], "RPBE": [6.7, 7.8, 8.5], "range": [1.4, 1.2, 1.0], "range_without_RPBE": [1.4, 1.2, 1.0]}}, "backward": {"rev-vdW-DF2_zero_point_change_to_the_top_eV": 0.01, "rev-vdW-DF2_prefactor_over_the_top_at_300_°C_per_s": "9.8e+12", "log10_rate_constant_per_s": {"rev-vdW-DF2": [8.0, 9.0, 9.6], "r²SCAN+rVV10": [7.6, 8.6, 9.3], "optB88-vdW": [7.9, 8.8, 9.5], "RPBE": [8.0, 8.9, 9.5], "range": [0.4, 0.4, 0.3], "range_without_RPBE": [0.4, 0.4, 0.3]}}, "from_the_gas": {"about": "Of an ideal gas that is trapped at every collision, and then either leaves or takes this step, on 15 sites a nm².", "collisions_per_site_and_s_at_10_Pa": [12000.0, 11000.0, 10000.0], "log10_chance_per_collision": {"rev-vdW-DF2": [-0.1, -0.3, -0.7], "r²SCAN+rVV10": [0.0, 0.0, -0.1], "optB88-vdW": [-1.0, -1.5, -1.8], "RPBE": [-9.0, -8.1, -7.5], "range": [9.0, 8.1, 7.4], "range_without_RPBE": [1.0, 1.5, 1.7]}}}, "in_rev-vdW-DF2": {"apart": {"CH3CHCH2*": "C to 1 Rh (×2)", "CH3CHCH*": "C to 1 Al and 2 Rh; C to 1 Rh", "H*": "H to 1 Al and 2 Rh"}, "along_the_path": {"before": {"eV_against_the_top_on_the_structures_mesh": -0.66, "parting_C1–H3_Å": 1.09, "bonded": "C to 1 Rh (×2)"}, "top": {"eV_against_the_top_on_the_structures_mesh": 0.0, "parting_C1–H3_Å": 1.7, "bonded": "C to 1 Al and 2 Rh; H to 1 Rh; C to 1 Rh"}, "after": {"eV_against_the_top_on_the_structures_mesh": -0.36, "parting_C1–H3_Å": 3.08, "bonded": "C to 1 Al and 2 Rh; H to 1 Al and 2 Rh; C to 1 Rh"}}, "at_the_top": {"bonds_to_the_slab_Å": {"C1–Rh(s)": [2.12, 2.2], "C1–Al(s)": [2.37], "H3–Rh(s)": [1.63], "C4–Rh(s)": [2.25]}, "own_bonds_Å": {"C1–H2": 1.11, "C1–C4": 1.42, "C4–H5": 1.1, "C4–C6": 1.51, "C6–H7": 1.1, "C6–H8": 1.1, "C6–H9": 1.1}, "bader_charge_e": -0.42, "bader_charges_e": {"C1": -0.41, "H2": 0.01, "H3": -0.02, "C4": -0.07, "H5": 0.0, "C6": 0.04, "H7": 0.01, "H8": 0.0, "H9": 0.02}, "work_function_eV": {"clean": 5.05, "with_it": 4.45}, "d_band_centre_of_the_bonded_atoms_when_clean_eV": -1.61, "largest_move_of_a_slab_atom_Å": 0.21, "wavenumbers_cm-1": "717i 66 131 184 235 255 319 358 441 581 823 873 932 1003 1044 1194 1199 1352 1364 1422 1435 1845 2846 2918 2962 2990 3018", "structure_Å": "C1 0.00 0.00 1.53; H2 0.84 -0.51 2.05; H3 0.35 1.66 1.63; C4 -1.27 -0.26 2.12; H5 -1.97 0.58 2.22; C6 -1.43 -1.31 3.20; H7 -1.26 -0.86 4.19; H8 -0.73 -2.14 3.06; H9 -2.45 -1.73 3.19; Al(s) 1.36 -1.07 -0.08; Rh(s) 0.36 1.44 0.02; Rh(s) -1.25 -0.92 -0.03"}}, "notes": ["No barrier was sought between the gas and its adsorbed state."], "run_times": ["a search for a fragment's poses with the learned potential PET-MAD (73 atoms): 223 s on 16 vCPUs (AMD EPYC).", "a search for a step's saddles with the learned potential PET-MAD (73 atoms): 288 s on 16 vCPUs (AMD EPYC).", "rev-vdW-DF2 search for a saddle and its ends in our DFT code, with the learned potential PET-MAD choosing the steps (73 atoms): 1,652 s on 16 vCPUs (Intel Xeon).", "rev-vdW-DF2 relaxation of a slab in our DFT code (64 atoms): 21 s on 16 vCPUs (AMD EPYC).", "rev-vdW-DF2 single point on a slab in our DFT code, with a search for lower electronic states, 3 runs (64 to 73 atoms): 12 to 271 s each on 16 vCPUs (AMD EPYC, Intel Xeon).", "r²SCAN+rVV10 single point on a slab in our DFT code, with a search for lower electronic states, 2 runs (64 to 73 atoms): 72 to 168 s each on 16 vCPUs (AMD EPYC, Intel Xeon).", "optB88-vdW single point on a slab in our DFT code, with a search for lower electronic states, 2 runs (64 to 73 atoms): 21 to 70 s each on 16 vCPUs (AMD EPYC, Intel Xeon).", "RPBE single point on a slab in our DFT code, with a search for lower electronic states, 2 runs (64 to 73 atoms): 18 to 37 s each on 16 vCPUs (AMD EPYC, Intel Xeon).", "searches for saddles and their ends with a learned potential, and not DFT (73 atoms): 19 s on one shared H100.", "rev-vdW-DF2 force constants of an adsorbate by finite differences in our DFT code, 2 runs (73 atoms): 296 to 570 s each on 16 vCPUs (AMD EPYC, Intel Xeon)."]}